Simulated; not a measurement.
{"material": "hydrogenated amorphous silicon, with 10% H", "defect": "holes trapped by the film itself", "method": "These results are calculated by density functional theory, in the hybrid HSE06 unless a key names another functional. The film is modelled by 6 periodic cells, with no surface, which were chosen from 20 for a low energy, a wide gap and few dangling bonds. First learned NEP potentials quenched them from the melt at about 20 K/ps and a chosen density, with springs against gas molecules, and the learned PET-MAD-S 1.6 annealed those. r²SCAN then aged each by keeping whichever of over 100 local disturbances lowered it, and r²SCAN+rVV10 relaxed it to zero stress. Plain r²SCAN then relaxed its atoms once more. Each site is one cell, with the deepest trap that was found in it at each charge. A plane-wave PAW code relaxed each charge at fixed volume and spin, first in r²SCAN (500 eV) from distorted starts and from the neighbouring charges' structures, and then in HSE06 (450 eV) from the best of those, at Γ. Spin–orbit coupling and zero-point motion are left out. Charged cells have Kumagai and Oba's correction, and vertical levels that of Gake et al., both in our own code, with the film's dielectric constants from perturbation theory in r²SCAN, at Γ in one to three of its cells.", "known_error": "The cell's size and the search weren't tested for this film. In oxides and nitrides each moved a site's level in HSE06 by about 0.2 eV. Three of its six cells have a three-fold Si of their own, and HSE06 gaps about 0.35 eV narrower. A state with no unpaired electron may hold its pair away from any added defect.", "check_against_measurements": "Only one quantity was checked in this film. In HSE06, the U of the dangling bond that an H vacancy leaves was 0.15 eV, with a standard deviation of 0.24 over four sites, against about 0.3 from spin resonance.", "definitions": "A level is the Fermi level at which two relaxed charges are equal in energy, whatever barrier lies between them. A vertical level keeps the atoms of its first charge, and has no attraction between electron and hole. Each method's edges are its own highest filled and lowest empty levels of the same cell with nothing added. They can be tail states, and they and the film's own traps can lie on the miscoordinated atoms that a fast quench leaves. U is the level at which a charge gains an electron less that at which it loses one. A carrier counts as spread if under about half of it lies in a sphere of 15 atoms' volume. So small a cell can't hold a shallow, hydrogen-like state. A state with no unpaired electron is spin-restricted. Each method has its own state of each charge, which is the lowest that it found, except that one with a spread carrier has to be 0.7 eV lower to count. Charges that weren't tried can be lower, as the film itself can trap further carriers. A bond is any contact within 0.45 Å of the covalent radii's sum that no third atom bridges at over 80°. An atom's spin or share is that in its Voronoi cell.", "charges_tried": ["+1", "0"], "charges_left_out_as_too_large_for_the_cell": ["+2"], "site": "6 of 6", "the_host_cells_atoms_by_number_of_bonds_in_r2scan": {"H": {"1": 12}, "Si": {"3": 1, "4": 106, "5": 1}}, "structure_before_relaxing_made_from_the_r2scan_host": {"lattice_angstrom": [[13.174, 0.155, 0.057], [0.155, 13.346, 0.019], [0.055, 0.02, 13.402]], "positions_angstrom": {"H1": [8.73, 8.88, 10.59], "H2": [8.87, 8.3, 12.71], "H3": [8.32, 7.28, 2.36], "H4": [7.43, 6.18, 13.3], "H5": [7.89, 8.59, 5.2], "H6": [0.98, 7.76, 1.37], "H7": [7.58, 9.96, 12.25], "H8": [3.01, 10.87, 12.36], "H9": [6.79, 5.69, 2.52], "H10": [5.82, 7.02, 4.02], "H11": [2.49, 8.46, 10.81], "H12": [2.78, 8.41, 13.2], "Si13": [1.88, 12.09, 1.25], "Si14": [10.55, 8.74, 6.7], "Si15": [13.14, 8.97, 1.74], "Si16": [7.69, 12.58, 4.71], "Si17": [10.42, 6.72, 9.71], "Si18": [1.54, 11.59, 7.45], "Si19": [0.99, 12.81, 3.34], "Si20": [7.67, 11.09, 8.77], "Si21": [6.32, 5.32, 6.78], "Si22": [9.01, 3.69, 9.02], "Si23": [6.69, 1.32, 7.32], "Si24": [13.17, 11.46, 11.58], "Si25": [10.06, 4.46, 5.53], "Si26": [3.15, 5.51, 7.94], "Si27": [11.24, 10.53, 8.08], "Si28": [7.65, 0.56, 11.1], "Si29": [2.85, 9.49, 3.86], "Si30": [5.3, 3.14, 10.08], "Si31": [10.68, 4.52, 12.84], "Si32": [7.09, 2.95, 4.15], "Si33": [2.26, 7.64, 12.03], "Si34": [6.87, 4.23, 2.22], "Si35": [10.9, 12.19, 3.41], "Si36": [2.24, 4.61, 9.88], "Si37": [1.93, 2.17, 6.88], "Si38": [13.14, 2.56, 1.49], "Si39": [4.27, 9.52, 8.78], "Si40": [5.83, 10.72, 7.46], "Si41": [11.52, 8.32, 11.04], "Si42": [4.49, 3.59, 2.11], "Si43": [10.53, 0.31, 7.57], "Si44": [9.77, 1.71, 1.45], "Si45": [4.92, 6.3, 4.97], "Si46": [9.73, 11.33, 13.2], "Si47": [5.14, 13.08, 7.1], "Si48": [2.95, 7.93, 7.69], "Si49": [0.96, 9.14, 7.93], "Si50": [4.59, 12.89, 9.36], "Si51": [9.67, 7.37, 2.99], "Si52": [5.85, 11.39, 5.35], "Si53": [5.68, 8.69, 10.43], "Si54": [9.24, 8.98, 4.67], "Si55": [0.37, 3.09, 5.34], "Si56": [12.61, 4.79, 2.22], "Si57": [11.0, 2.46, 8.43], "Si58": [12.72, 3.58, 11.79], "Si59": [3.47, 4.63, 4.01], "Si60": [8.59, 5.34, 7.17], "Si61": [10.63, 1.2, 3.54], "Si62": [3.6, 1.51, 10.2], "Si63": [0.85, 7.13, 5.0], "Si64": [10.15, 9.06, 12.82], "Si65": [4.02, 11.46, 3.97], "Si66": [12.7, 9.91, 9.81], "Si67": [12.63, 1.98, 10.1], "Si68": [1.59, 2.62, 13.06], "Si69": [13.69, 9.41, 3.95], "Si70": [6.18, 10.37, 12.0], "Si71": [12.03, 13.56, 11.52], "Si72": [11.06, 8.08, 1.29], "Si73": [5.76, 3.46, 12.36], "Si74": [3.56, 3.71, 6.2], "Si75": [3.62, 3.96, 13.35], "Si76": [7.17, 5.39, 12.06], "Si77": [13.22, 7.11, 12.03], "Si78": [7.28, 2.12, 9.4], "Si79": [12.94, 1.68, 3.65], "Si80": [2.9, 11.36, 9.37], "Si81": [4.36, 1.19, 2.47], "Si82": [9.23, 3.97, 1.45], "Si83": [6.54, 0.88, 3.3], "Si84": [5.48, 6.43, 10.84], "Si85": [0.14, 5.27, 10.39], "Si86": [12.21, 5.84, 8.41], "Si87": [6.47, 12.11, 10.48], "Si88": [1.67, 2.36, 9.22], "Si89": [8.88, 11.04, 3.46], "Si90": [5.52, 11.24, 0.67], "Si91": [13.3, 10.91, 0.49], "Si92": [3.43, 5.64, 11.72], "Si93": [5.86, 3.16, 6.13], "Si94": [11.67, 1.0, 0.33], "Si95": [8.63, 0.59, 6.25], "Si96": [9.07, 7.48, 8.01], "Si97": [5.25, 5.21, 8.87], "Si98": [11.99, 6.16, 0.4], "Si99": [2.23, 11.85, 11.53], "Si100": [10.42, 5.12, 3.25], "Si101": [2.76, 0.04, 6.35], "Si102": [3.05, 13.51, 4.07], "Si103": [9.77, 12.04, 9.02], "Si104": [1.05, 4.98, 3.95], "Si105": [7.88, 11.57, 1.32], "Si106": [12.46, 12.14, 6.9], "Si107": [-0.39, 11.35, 4.59], "Si108": [11.88, 4.01, 6.9], "Si109": [9.2, 2.4, 4.94], "Si110": [4.51, 0.14, 0.34], "Si111": [2.75, 0.63, 12.3], "Si112": [7.8, 8.87, 9.42], "Si113": [9.29, 5.05, 10.97], "Si114": [9.83, 12.73, 11.27], "Si115": [3.63, 10.54, 1.87], "Si116": [6.5, 1.32, 12.99], "Si117": [11.47, 12.14, 1.14], "Si118": [7.77, 0.58, 1.36], "Si119": [3.15, 7.77, 5.4], "Si120": [12.69, 7.69, 6.96]}}, "gap_in_hse06_ev": 1.22, "gap_in_r2scan_ev": 0.88, "levels": [{"charges": "+1/0", "above_valence_edge_in_hse06_ev": 0.2, "below_conduction_edge_in_hse06_ev": 1.02, "above_valence_edge_in_r2scan_ev": 0.06}], "vertical_levels": [{"from_charge": "+1", "to_charge": "0", "above_valence_edge_in_hse06_ev": 0.4, "below_conduction_edge_in_hse06_ev": 0.82}], "states_in_hse06": [{"charge": "+1", "unpaired_electrons": 1, "carriers": "bound", "lowest_of_the_charges_tried_at_fermi_levels": "below 0.20 eV", "correction_included_in_hse06_ev": 0.1, "atoms_with_most_spin": [{"atom": "Si13", "spin": 0.5, "bonds": "Si at 2.33, Si at 2.38, Si at 2.40 Å"}], "unpaired_electrons_tried_in_either_method": [1], "starts": {"HSE06": 6, "r²SCAN": 6}, "largest_force_ev_per_angstrom": 0.023, "relaxed_positions_of_atoms_that_moved_over_0.15_angstrom": {"Si13": [1.84, 11.88, 1.4]}}, {"charge": "0", "unpaired_electrons": 0, "lowest_of_the_charges_tried_at_fermi_levels": "above 0.20 eV", "unpaired_electrons_tried_in_either_method": [0], "starts": {"HSE06": 1, "r²SCAN": 2}, "largest_force_ev_per_angstrom": 0.022}], "converged_relaxations_on_16_vcpus": {"HSE06": {"count": 7, "median_seconds": 138, "longest_seconds": 173}, "r²SCAN": {"count": 8, "median_seconds": 30, "longest_seconds": 33}}}